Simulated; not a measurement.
{"formula": "TiTa6Nb5", "space_group": "Immm", "property": "electric field gradients and quadrupole couplings", "method": {"name": "r²SCAN", "program": "dft", "known_error": "In our tests on 74 crystals, 83 quadrupole couplings of various elements lay typically 10% from the measured ones, and within 25% four times in five, though small ones can be far off."}, "notes": ["The gradients are for atoms at rest. Vzz is the tensor's principal value of largest size. A coupling is the size of eQVzz/h, for the isotope's tabulated quadrupole moment Q (Stone, IAEA, INDC(NDS)-0833, 2021). A site's number counts its element's sites in the structure's order.", "Spin–orbit coupling is left out, which can move the gradients at and beside Ta. In our tests it moved some heavy elements' by next to nothing, and Bi's in Bi₂Se₃ by over half."], "caution": "Some of these results are doubtful; see the notes after them.", "values": {"sites": {"Ti": {"Vzz_1e21_V_per_m2": -0.68, "asymmetry": 0.53, "isotope": "49Ti", "quadrupole_coupling_size_MHz": 4.04, "highest_NQR_line_MHz": 0.841}, "Ta1": {"Vzz_1e21_V_per_m2": 4.61, "asymmetry": 0.46, "isotope": "181Ta", "quadrupole_coupling_size_MHz": 354, "highest_NQR_line_MHz": 74.1}, "Ta2": {"Vzz_1e21_V_per_m2": 5.04, "asymmetry": 0.3, "isotope": "181Ta", "quadrupole_coupling_size_MHz": 386, "highest_NQR_line_MHz": 82.0}, "Nb1": {"Vzz_1e21_V_per_m2": 2.1, "asymmetry": 0.95, "Vzz_axis": "along a", "isotope": "93Nb", "quadrupole_coupling_size_MHz": 16.2, "highest_NQR_line_MHz": 2.5}, "Nb2": {"Vzz_1e21_V_per_m2": -2.33, "asymmetry": 0.03, "Vzz_axis": "along b", "isotope": "93Nb", "quadrupole_coupling_size_MHz": 18.0, "highest_NQR_line_MHz": 3.0}, "Nb3": {"Vzz_1e21_V_per_m2": -1.44, "asymmetry": 0.67, "Vzz_axis": "along b", "isotope": "93Nb", "quadrupole_coupling_size_MHz": 11.1, "highest_NQR_line_MHz": 1.79}}}, "structure": {"cell": {"a": 4.668, "b": 9.336, "c": 9.885}, "sites": [["Ti", "2a", 0, 0, 0], ["Ta", "4h", 0, 0.2568, 0.5], ["Ta", "8l", 0, 0.2512, 0.1662], ["Nb", "2d", 0.5, 0, 0.5], ["Nb", "4i", 0, 0, 0.3311], ["Nb", "4j", 0.5, 0, 0.1687]], "relaxed_in": "r²SCAN", "starting_structure": "a calculated one from the Alexandria database"}, "ground_state": {"method": "r²SCAN", "program": "dft", "energy_above_hull_meV_per_atom": 21, "magnetic_order": "none"}, "notes_on_the_results": {"notes": ["At Nb1, a coarser mesh of k-points changes the gradient by 6%.", "At Nb3, a coarser mesh of k-points changes the gradient by 12%.", "By Löwdin's projections, Nb1's d orbitals hold 4.43 electrons, and dxy + dx²−y² − (dxz + dyz)/2 − dz² is +0.07, with z along the axis of Vzz; Nb2's d orbitals hold 4.40 electrons, and dxy + dx²−y² − (dxz + dyz)/2 − dz² is 0.00, with z along the axis of Vzz; Nb3's d orbitals hold 4.44 electrons, and dxy + dx²−y² − (dxz + dyz)/2 − dz² is −0.06, with z along the axis of Vzz. These counts move charge from anions to cations, so they compare only between sites with like neighbours, and to about 0.03 electron. A positive imbalance makes Vzz more positive, but uneven p orbitals, which aren't counted, often outweigh it.", "At Ti, Ta1 and Ta2, a coarser mesh of k-points may change the gradient by up to a quarter, or by 0.04 × 10²¹ V/m² where it is small.", "Where the asymmetry is near 1, Vzz's sign and axis say little."]}, "run_times": {"this_property": ["r²SCAN single point with electric field gradients, 2 runs (12 atoms): 12 s (432 k-points) and 22 s (1,029 k-points) on 16 vCPUs (AMD EPYC).", "r²SCAN single point (12 atoms, 432 k-points): 15 s on 16 vCPUs (AMD EPYC).", "Together these used 13 vCPU-minutes."]}}